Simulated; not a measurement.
{"formula": "UN", "space_group": "R-3m", "property": "relaxed structure and ground state", "method": {"name": "LAK", "program": "VASP 6.6.1", "in_general": "The crystal is relaxed with density functional theory in VASP, a plane-wave PAW code, using LAK, a meta-GGA functional, with spin. DFT starts from a learned potential's guess (PET-MAD or PET-OMat) where that lies near the starting structure, and from the starting structure too where the guess goes far. A few collinear magnetic orders are tried wherever a moment survives, and the relaxation keeps the starting symmetry unless such an order lowers it. All this is at 0 K, for perfectly ordered crystals, without zero-point energy, spin–orbit coupling, a Hubbard U or long-range dispersion forces. VASP gives the energies, forces and stresses, and our own optimiser moves the atoms and the cell, with the stress corrected for the finite cutoff.", "caveats": ["The moments on uranium are the spins alone, without the orbital moment, which opposes the spin and is usually as large or larger. The real moments on uranium, and their order, may be quite different, and in many such metals they vanish.", "Spin–orbit coupling, which is left out, splits the 5f bands of uranium, and DFT can miss strong correlation in them, so the real states at the Fermi level may be quite different."]}, "notes": ["The moments on uranium are the spins alone, without the orbital moment, which opposes the spin and is usually as large or larger. The real moments on uranium, and their order, may be quite different, and in many such metals they vanish.", "Uranium has no stable isotope, so this crystal is radioactive."], "caution": "Some of these results are doubtful; see the notes after them.", "values": {"volume_Å3_per_atom": 15.41, "density_g_per_cm3": 13.58, "formation_energy_eV_per_atom": -1.533, "band_gap_eV": 0.0, "magnetic_order": "antiferromagnetic", "net_spin_moment_μB_per_formula_unit": 0.0, "largest_atomic_spin_moment_μB": 1.77}, "structure": {"cell": {"a": 3.437, "c": 9.036}, "sites": [["U", "3a", 0, 0, 0], ["N", "3b", 0, 0, 0.5]], "relaxed_in": "LAK", "starting_structure": "a measured one from the Crystallography Open Database", "before_relaxation": {"space_group": "Fm-3m", "cell": {"a": 4.89}, "sites": [["U", "4a", 0, 0, 0], ["N", "4b", 0.5, 0.5, 0.5]]}}, "measured": ["Measured at an unlisted temperature, in space group Fm-3m: a = 4.890 Å (Monatshefte für Chemie 110, 1109, 1979; COD 1537957). The relaxed volume is 5.4% larger. The relaxed crystal is less symmetric than the measured one: its cell's shape differs by strains of up to 4.7%."], "notes_on_the_results": {"notes": ["Relaxed UN: space group R-3m, 2 atoms in the primitive cell, 15.41 Å³ per atom, 13.58 g/cm³", "The crystal began in space group Fm-3m with 2 atoms in the primitive cell, and lost some of that symmetry.", "Neighbours: U has 6 N at 2.49 Å and 12 U (6 at 3.44 and 6 at 3.61 Å) [UN₆ octahedron]. N has 6 U at 2.49 Å.", "Formation energy: −1.533 eV per atom, from distorted γ-U (space group Fmmm, antiferromagnetic in LAK, unlike the real metal; LAK puts this form 40 meV per atom lower than α-U) and N₂ molecules.", "Magnetism: antiferromagnetic, with no net moment. Spins are parallel out to 3.44 Å, and opposed in all of the U–U pairs at 3.61 Å and in all at 4.98 Å. The spins form alternating (001) layers, 3.0 Å apart. In the usual cubic axes of the undistorted crystal, they are (111) layers. The pairs that N bridges at over 140° are U–N–U at 4.98 Å (180°), all opposed. The moments within atomic spheres, whose radii are about 0.4 of each atom's shortest bond and so grow with it, are U ±1.77 μB.", "This is the lowest state found from 15 collinear starts. On the structure to which parallel spins first relaxed, rougher runs with fewer k-points give the states these energies in meV per U, by the share of U–U pairs that are opposed: this order (half at 3.52 Å and all at 4.98 Å), −32; 1/4 at 3.52 Å and half at 4.98 Å, −25; parallel, 0; 1/3 at 3.52 Å and 1/3 at 4.98 Å, +5.0. With each relaxed and with the full k-points, this state lies 21 meV per U below parallel spins. The list leaves out further states, from +60 up.", "The fillings of the 5f orbitals in these states weren't compared, so some of the difference between them may not be a coupling of the spins. A test from parallel spins can end in the filling that they have here, and so can't rule that out.", "Parallel spins gain 51 meV per U on leaving the crystal's symmetry, under which the electrons share a degenerate level's orbitals equally. That comes from filling some of those orbitals rather than others, together with the distortion, and mostly from the filling if the atoms hardly move. The comparison of the orders allows for it.", "Spin–orbit coupling, which is left out here, splits an f shell's levels by itself, so the real crystal may have no such gain and no such distortion.", "Band gap (LAK): none, so it is a metal. The density of states at the Fermi level, averaged over about 0.1 eV, is 0.55 per eV per atom. Spin–orbit coupling, which is left out, splits the 5f bands of uranium, and DFT can miss strong correlation in them, so the real states at the Fermi level may be quite different."]}, "run_times": {"this_calculation": ["VASP, LAK single point, 20 runs (light settings): from 22 s (2 atoms, 11×11×11 k-mesh) to 47 min (4 atoms, 864 k-points, spin-polarised) on 4 vCPUs (AMD EPYC), summing to 1.8 h.", "The learned potential PET-OMat, finite-difference Hessian to precondition DFT's relaxation, 11 runs: from 7 s to 10 s (both of those: 2 atoms) on 4 vCPUs, summing to 99 s.", "VASP, LAK relaxation, 2 runs (2 atoms, spin-polarised): 8.8 min (15×15×15 k-mesh, 4 steps) and 59 min (12×12×12 k-mesh, 13 steps) on 4 vCPUs (AMD EPYC).", "VASP, LAK relaxation, 9 runs (spin-polarised): from 4.2 min (4 atoms, 338 k-points, 4 steps) to 38 min (4 atoms, 1,792 k-points, 4 steps) on 16 vCPUs, summing to 2.5 h.", "VASP, LAK single point with band energies (4 atoms, 2,048 k-points, bands at 213 k-points, spin-polarised): 7.9 min on 16 vCPUs (AMD EPYC).", "Together these used 54 vCPU-hours."]}}